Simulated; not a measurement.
{"material": "amorphous Ti₆₂Ta₂₃Sc₁₀Zr₅ oxide", "nominal_atomic_percent": {"O": 67.37, "Sc": 3.26, "Ta": 7.5, "Ti": 20.23, "Zr": 1.63}, "how_its_cells_were_made": "The learned potential PET-MAD-S 1.6 cooled 6 melts of about 99 atoms (starting temperature 2800 to 3400 K) at 61 to 74 K/ps, with its pressure corrected to DFT's, to 45% of their starting temperature, and then to 300 K in a few ps. VASP, in r²SCAN+rVV10 without spin, then relaxed each glass's atoms and volume at 0 K. Springs kept the hot anions from pairing. So fast a quench leaves more disorder than a real glass has, and the composition may really crystallise or unmix.", "cell": "Number 6 of 6. One cell's values scatter about the glass's.", "atoms_in_the_cell": {"O": 66, "Sc": 3, "Ta": 7, "Ti": 20, "Zr": 2}, "structure": {"method": "A learned potential's quench, last relaxed in r²SCAN+rVV10 by our DFT code.", "cubic_cell_side_angstrom": 10.521, "positions_angstrom": {"O": [[5.35, 3.84, 7.4], [3.54, 5.24, 9.23], [2.66, 3.3, 7.62], [4.25, 7.83, 10.34], [3.19, 3.05, 1.8], [0.45, 2.88, 1.99], [7.71, 8.75, 6.93], [8.72, 0.38, 8.21], [4.59, 8.93, 4.44], [4.49, 2.81, 9.95], [1.39, 6.27, 8.47], [9.45, 5.85, 4.93], [5.44, 7.08, 7.96], [3.21, 0.69, 8.35], [3.97, 4.22, 4.77], [1.91, 7.59, 4.54], [7.92, 3.27, 8.32], [3.56, 0.58, 3.62], [0.63, 1.07, 7.04], [7.53, 1.39, 6.33], [4.47, 1.88, 6.12], [6.72, 10.32, 4.07], [7.21, 7.24, 4.65], [5.39, 10.18, 6.4], [0.08, 7.92, 2.36], [5.23, 0.13, 0.75], [0.58, 9.87, 8.94], [1.35, 5.16, 4.79], [3.37, 6.24, 6.59], [1.49, 2.18, 4.2], [7.82, 0.74, 0.14], [9.07, 4.04, 0.64], [3.99, 6.44, 3.44], [1.54, 3.91, 10.25], [5.95, 1.31, 8.61], [10.47, 3.83, 7.88], [9.78, 2.49, 5.41], [2.41, 5.75, 1.21], [5.5, 8.13, 2.08], [9.17, 8.34, 9.59], [8.57, 3.64, 3.49], [2.57, 8.5, 8.03], [10.2, 6.37, 0.09], [0.23, 5.37, 2.63], [2.84, 8.58, 2.22], [6.91, 5.42, 9.51], [4.91, 5.33, 0.94], [2.05, 10.1, 5.72], [1.98, 0.53, 1.03], [6.99, 4.47, 5.65], [1.57, 8.21, 10.48], [8.95, 1.05, 2.56], [9.48, 0.13, 4.79], [6.33, 4.95, 2.97], [6.38, 9.35, 9.11], [6.92, 2.86, 1.01], [8.35, 6.19, 2.05], [5.99, 2.19, 4.17], [10.06, 1.64, 10.23], [10.32, 7.87, 7.19], [9.93, 9.67, 1.05], [9.8, 8.27, 4.58], [8.13, 6.16, 7.35], [8.09, 8.8, 2.53], [7.16, 7.65, 0.31], [1.04, 10.2, 3.31]], "Sc": [[7.26, 7.46, 8.76], [8.05, 1.71, 4.32], [0.08, 3.74, 3.96]], "Ta": [[3.66, 6.91, 8.32], [8.87, 7.46, 6.11], [6.85, 10.45, 7.46], [4.18, 2.33, 8.04], [3.84, 6.84, 1.64], [9.03, 7.69, 1.02], [2.8, 9.28, 4.08]], "Ti": [[9.54, 10.49, 9.79], [6.11, 1.49, 10.5], [8.87, 2.15, 1.07], [1.92, 10.2, 7.68], [5.66, 8.91, 0.28], [0.62, 0.89, 5.18], [3.03, 5.78, 4.9], [0.32, 6.75, 3.93], [5.09, 0.59, 4.73], [7.02, 4.65, 7.82], [7.68, 5.21, 4.04], [0.49, 7.77, 9.02], [5.39, 3.45, 5.42], [2.03, 1.83, 2.35], [9.62, 9.7, 3.18], [1.47, 4.42, 8.46], [6.45, 8.55, 3.63], [1.37, 9.37, 1.28], [3.48, 4.2, 0.34], [0.26, 4.71, 0.94]], "Zr": [[9.36, 2.19, 7.37], [7.06, 4.93, 1.02]]}}, "density": {"method": "The volume that VASP's r²SCAN+rVV10 gave after the learned potential's quench.", "known_error": "It was 4% from the measured density (root mean square) in 45 oxide glasses and dense films.", "g_per_cm3": 5.13}, "thermal_conductivity": {"method": "Calculated by the harmonic theory of Allen and Feldman, in r²SCAN+rVV10 without spin, by our plane-wave PAW DFT code. That relaxed the cell's atoms again at its volume, to 0.003 eV/Å, and found its force constants by perturbation theory, at 500 eV and Γ. They were interpolated to 4×4×4 wavevectors, with the long-ranged forces of the Born charges. A mode's diffusivity sums its couplings to the others by the heat flux, and we gave that sum's delta function a Gaussian's standard deviation of 1.2 meV, which is four spacings of the lower half of the modes. The modes have Bose–Einstein statistics, and the structure is frozen at every temperature. Anharmonicity, the long free paths of sound waves, any electrons' heat and a film's interfaces are left out.", "known_error": "It usually reads low, and it failed its check on films. For about 55 bulk oxide glasses at room temperature, it gave a median 0.8 of the measured value, and 0.65 to 1.1 for eight in ten. About a quarter of those were measured as diffusivities, which we multiplied by our own heat capacities. For 19 oxide and nitride films the median was 0.8 too, but that range was 0.5 to 1.6, and it predicted the changes between one laboratory's films no better than assuming none. In–Zn and In–Ga–Zn oxides read 0.45 to 0.75, and no oxide of Hf or Zr could be checked. Other temperatures are nearly unchecked, and the cold values can be much lower still, as Si₃N₄'s was at 100 K.", "cautions": ["Some of these results are doubtful; see the notes after them."], "at_300_k_w_per_m_k": 0.984, "along_x_y_and_z_at_300_k_w_per_m_k": [0.938, 1.06, 0.951], "by_temperature_w_per_m_k": {"100 K": 0.437, "150 K": 0.641, "200 K": 0.793, "250 K": 0.904, "300 K": 0.984, "400 K": 1.09, "500 K": 1.14, "600 K": 1.18}, "notes_on_the_results": {"cautions": ["In this cell, some interpolated modes away from Γ are imaginary, and are left out."]}}, "dielectric_response": {"method": "Perturbation theory in r²SCAN+rVV10 by our DFT code, on a shifted 2×2×2 mesh, with the ions' part from the harmonic modes at Γ. One soft mode can dominate that part in a cell.", "known_error": "These weren't themselves checked against measurements. In 356 oxide cells both constants were a median 2% above those of a method in VASP, whose static constant erred by about 25% against measured oxides. That one was 1.6 to 1.8 times too high for five of nine films with much La or Zr, and only 0.4 to 0.6 of the four highest measured constants, those of Nb₂O₅, SrTa₂O₆, LaLuO₃ and a bismuth borate.", "electronic_dielectric_constant": 5.15, "static_dielectric_constant": 28.5, "mean_born_charges_e": {"O": -2.63, "Sc": 3.91, "Ta": 6.7, "Ti": 5.17, "Zr": 5.79}}, "run_times": ["r²SCAN+rVV10 relaxation, perturbation theory with a field and Allen–Feldman sums in our DFT code (98 atoms): 495 s on 16 vCPUs (AMD EPYC)."]}